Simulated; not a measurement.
{"formula": "K2ScNpTe4", "space_group": "P2/m", "property": "effective masses", "method": {"name": "r²SCAN+rVV10 without spin–orbit coupling or phonons, as the bare bands' conductivity masses, averaged over each edge's carriers at 300 K", "program": "The DFT code and BoltzTraP2 26.3.1", "known_error": "We have no test on magnets or on f bands, whose masses depend strongly on the functional."}, "notes": ["A carrier's mass is the harmonic mean over directions.", "The distance to the next band is the least at one k-point, among the states within 0.1 eV of the edge.", "The moments are held in their order, which a real crystal may have lost at 300 K. Another order, even of nearly the same energy, can halve or double a heavy mass.", "Values are capped at 50 mₑ. A heavier mass is only rough, and the interpolation's noise can make it far too light.", "In reality an actinide's 5f bands are much changed by spin–orbit coupling and by correlation, which are left out, so the figures for any edge that is made of them are only a rough guide.", "The remaining notes are on the crystal's structure and ground state.", "A partly filled 5f shell has several states in r²SCAN, and a calculation can end in one that is up to 0.1 eV per atom above the lowest, with another gap and another ranking of the magnetic orders.", "The ground state's moments on neptunium are the spins alone, without the orbital moments that spin–orbit coupling brings. The real moments on neptunium, and their order, may be quite different, or they may vanish.", "Spin–orbit coupling, which is left out, splits the 5f bands of neptunium, and may change the band gap markedly.", "With moments on an open 5f shell, the gap in r²SCAN+rVV10 was typically one to two thirds of HSE06's in our tests, both without spin–orbit coupling, which may narrow them.", "r²SCAN+rVV10 can choose the wrong magnetic order, or give one to a crystal that really has none."], "caution": "Some of these results are doubtful; see the notes after them.", "structure": {"cell": {"a": 7.683, "b": 4.433, "c": 8.483, "beta": 107.55}, "sites": [["K", "1a", 0, 0, 0], ["K", "1e", 0.5, 0.5, 0], ["Sc", "1f", 0, 0.5, 0.5], ["Np", "1g", 0.5, 0, 0.5], ["Te", "2m", 0.22, 0, 0.7046], ["Te", "2n", 0.2468, 0.5, 0.2879]], "relaxed_in": "r²SCAN+rVV10", "starting_structure": "a calculated one from the Alexandria database"}, "values": {"electron_mass_mₑ": 0.65, "electron_masses_by_direction_mₑ": {"along b": 0.34, "at 10° from [101]": 0.89, "at 4° from [10−1]": 2.0}, "electron_density_of_states_mass_mₑ": 1.2, "effective_density_of_conduction_states_at_300_K_per_cm3": 3.2e+19, "distance_to_the_next_conduction_band_of_its_spin_eV": 0.03, "hole_mass_mₑ": 0.67, "hole_masses_by_direction_mₑ": {"along b": 0.23, "at 4° from [101]": 7.5, "at 2° from [10−1]": "over 50"}, "hole_density_of_states_mass_mₑ": 1.8, "effective_density_of_valence_states_at_300_K_per_cm3": 6.1e+19, "distance_to_the_next_valence_band_of_its_spin_eV": 0.22}, "ground_state": {"method": "r²SCAN+rVV10", "program": "dft", "energy_above_hull_meV_per_atom": 0, "magnetic_order": "antiferromagnetic"}, "notes_on_the_results": {"notes": ["Holes: 0.23 mₑ along b, 7.45 at 4° from [101] and 64 at 2° from [10−1], with a harmonic mean of 0.67. Their density-of-states mass, with all bands and valleys, is 1.82 mₑ. At the edge's own wavevector, the next band of its spin lies 0.30 eV lower. Among the states within 0.1 eV of the edge, that vertical distance falls to about 0.22 eV.", "The gap of these bands, 0.65 eV, is well under HSE06's, 1.44, so a light band's mass is probably too light.", "The magnetic cell is twice as large as the crystal's primitive cell. That folds the bands, so the next band can be the same one, brought from another wavevector."]}, "run_times": {"this_property": ["r²SCAN+rVV10 single point with band energies, 6 runs (16 atoms, 72 k-points, spin-polarised): from 1.9 min (bands at 33 k-points) to 11 min (bands at 320 k-points) on 16 vCPUs (Intel Xeon), summing to 35 min.", "BoltzTraP2, band interpolation and Boltzmann transport (16 atoms, 12 bands, 728 irreducible k-points): 15 s on 4 vCPUs (AMD EPYC).", "Together these used 9.2 vCPU-hours."]}}